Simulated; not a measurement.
{"formula": "Sc5IrZn4", "space_group": "P4/mmm", "property": "Mössbauer parameters", "of": {"nucleus": "193Ir"}, "method": {"name": "r²SCAN", "program": "dft", "known_error": "These runs use's own PAW data, which differ from the ground state's."}, "notes": ["Spin–orbit coupling is left out, which can move the gradients at and beside Ir. In our tests it moved some heavy elements' by next to nothing, and Bi's in Bi₂Se₃ by over half."], "values": {"sites": {"Ir": {"isomer_shift_mm_per_s": 1.48, "quadrupole_splitting_mm_per_s": -1.15, "Vzz_1e21_V_per_m2": -7.48, "asymmetry": 0, "Vzz_axis": "along c"}}}, "structure": {"cell": {"a": 3.292, "c": 16.649}, "sites": [["Sc", "1a", 0, 0, 0], ["Sc", "2g", 0, 0, 0.2028], ["Sc", "2g", 0, 0, 0.4061], ["Ir", "1d", 0.5, 0.5, 0.5], ["Zn", "2h", 0.5, 0.5, 0.1012], ["Zn", "2h", 0.5, 0.5, 0.303]], "relaxed_in": "r²SCAN", "starting_structure": "a calculated one from the Alexandria database"}, "ground_state": {"method": "r²SCAN", "program": "dft", "energy_above_hull_meV_per_atom": 19, "magnetic_order": "none"}, "notes_on_the_results": {"notes": ["The parameters are for atoms at rest. Velocities are for the γ ray of 73 keV. The splitting has the sign of eQVzz, for the ground level's tabulated quadrupole moment Q of +751 mb (Stone, IAEA, INDC(NDS)-0833, 2021).", "By Löwdin's projections in the DFT code, Ir's d orbitals hold 8.15 electrons, and dxy + dx²−y² − (dxz + dyz)/2 − dz² is −0.03, with z along the axis of Vzz. These counts move charge from anions to cations, so they compare only between sites with like neighbours, and to about 0.03 electron. A positive imbalance makes Vzz more positive, but uneven p orbitals, which aren't counted, often outweigh it.", "The isomer shift is against Ir metal, from the density at the nucleus by a straight line that is fitted to the measured shifts of 7 sites. So few sites make the known error itself unsure, and five of them are complex ions, which we calculated in salts of our own choice."]}, "run_times": {"this_property": ["r²SCAN single point with electric field gradients (10 atoms, 2,166 k-points): 78 s on 4 vCPUs (Intel Xeon).", "r²SCAN single point with electric field gradients on a coarser k-mesh as a check (10 atoms, 1,024 k-points): 58 s on 4 vCPUs (Intel Xeon).", "r²SCAN single point (10 atoms, 484 k-points): 31 s on 4 vCPUs (AMD EPYC).", "Together these used 11 vCPU-minutes."]}}